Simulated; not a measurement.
{"formula": "RbLi2IBr2", "space_group": "P2_1/m", "property": "effective masses", "method": {"name": "r²SCAN+rVV10 without spin–orbit coupling or phonons, as the bare bands' conductivity masses, averaged over each edge's carriers at 300 K", "program": "The DFT code and BoltzTraP2 26.3.1", "known_error": "In our tests against HSE06 with spin–orbit coupling, r²SCAN's mean masses were 8% off for the electrons of 12 semiconductors and 13% off for the holes of nine, which were mostly too light."}, "notes": ["A carrier's mass is the harmonic mean over directions.", "The distance to the next band is the least at one k-point, among the states within 0.1 eV of the edge.", "Spin–orbit coupling on its heavy atoms can change the masses markedly.", "The remaining notes are on the crystal's structure and ground state.", "The gap of a halide in r²SCAN+rVV10 is typically 25 to 35% too narrow, by our tests.", "With spin–orbit coupling a gap in r²SCAN+rVV10 is usually too narrow, so it needn't be nearer the real one than the gap without."], "structure": {"cell": {"a": 7.686, "b": 6.09, "c": 8.318, "beta": 106.09}, "sites": [["Rb", "2e", 0.1524, 0.25, 0.3229], ["Li", "4f", 0.3645, 0.0019, 0.801], ["I", "2e", 0.6784, 0.25, 0.9304], ["Br", "2e", 0.1061, 0.25, 0.725], ["Br", "2e", 0.6178, 0.25, 0.4179]], "relaxed_in": "r²SCAN+rVV10", "starting_structure": "a calculated one from the Alexandria database"}, "values": {"electron_mass_mₑ": 0.38, "electron_masses_by_direction_mₑ": {"along b": 0.36, "at 15° from [10−1]": 0.38, "at 10° from [101]": 0.39}, "electron_density_of_states_mass_mₑ": 0.37, "effective_density_of_conduction_states_at_300_K_per_cm3": 5.7e+18, "conduction_bottom_at": "Γ", "distance_to_the_next_conduction_band_eV": 0.63, "hole_mass_mₑ": 1.9, "hole_masses_by_direction_mₑ": {"at 4° from c": 1.0, "along b": 3.1, "at 4° from the normal to the bc plane": 4.2}, "hole_density_of_states_mass_mₑ": 2.7, "effective_density_of_valence_states_at_300_K_per_cm3": 1.1e+20, "valence_top_at": "Γ", "distance_to_the_next_valence_band_eV": 0.0}, "ground_state": {"method": "r²SCAN+rVV10", "program": "dft", "energy_above_hull_meV_per_atom": 58, "magnetic_order": "none"}, "run_times": {"this_property": ["r²SCAN+rVV10 single point with band energies, 6 runs (12 atoms, 24 k-points): from 7 s (bands at 48 k-points) to 31 s (bands at 320 k-points) on 16 vCPUs (Intel Xeon), summing to 1.7 min.", "BoltzTraP2, band interpolation and Boltzmann transport (12 atoms, 7 bands, 608 irreducible k-points): 19 s on 4 vCPUs (Intel Xeon).", "Together these used 28 vCPU-minutes."]}}